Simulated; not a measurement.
{"formula": "Bi2MgFeO6", "space_group": "R3", "property": "spontaneous polarisation and its reversal", "method": {"name": "r²SCAN+U (U = 2.5 eV on Fe), with a search for a non-polar structure from which the Berry phase could be followed, at 0 K", "program": "The DFT code, with our own scripts for that search", "known_error": "The error of these figures isn't known, since our tests against measurement counted no such run."}, "notes": ["References were sought only in the cell of the crystal's magnetic order. An antipolar order that needs a larger cell wasn't tried, and could lie far lower, even below the crystal.", "The values leave out spin–orbit coupling.", "The remaining notes are on the crystal's structure and ground state.", "In our tests on oxides, the gap in r²SCAN with a U missed measured ones by 0.5 eV on average, and was about as often too wide as too narrow.", "r²SCAN+U can choose the wrong magnetic order, or give one to a crystal that really has none."], "caution": "Some of these results are doubtful; see the notes after them.", "values": {"spontaneous_polarisation_μC_per_cm2": null, "switching_barrier_upper_bound_meV_per_atom": null, "polar_well_depth_upper_bound_meV_per_atom": null, "ideal_switching_field_upper_bound_MV_per_cm": null, "reference_energy_above_the_crystal_meV_per_atom": null, "reference_structure": {"space_group": "P-1", "cell": {"a": 5.39, "b": 5.618, "c": 9.66, "alpha": 75.84, "beta": 73.88, "gamma": 61.72}, "sites": [["Bi", "2i", 0.0634, 0.162, 0.6295], ["Bi", "2i", 0.3223, 0.4172, 0.8592], ["Mg", "1a", 0, 0, 0], ["Mg", "1h", 0.5, 0.5, 0.5], ["Fe", "2i", 0.2444, 0.2584, 0.2491], ["O", "2i", 0.0514, 0.6907, 0.1637], ["O", "2i", 0.1199, 0.225, 0.0898], ["O", "2i", 0.1429, 0.6595, 0.6552], ["O", "2i", 0.2781, 0.3952, 0.4011], ["O", "2i", 0.345, 0.863, 0.3483], ["O", "2i", 0.4064, 0.7921, 0.8586]]}}, "structure": {"cell": {"a": 5.549, "c": 14.145}, "sites": [["Bi", "3a", 0, 0, 0], ["Bi", "3a", 0, 0, 0.4945], ["Mg", "3a", 0, 0, 0.2155], ["Fe", "3a", 0, 0, 0.7161], ["O", "9b", 0.0727, 0.3605, 0.282], ["O", "9b", 0.0937, 0.7436, 0.7798]], "relaxed_in": "r²SCAN+U (U = 2.5 eV on Fe)", "starting_structure": "a calculated one, made by putting other elements into a structure from the Materials Project or the Crystallography Open Database and relaxing it with the learned potential PET-OMat"}, "ground_state": {"method": "r²SCAN+U", "program": "dft", "energy_above_hull_meV_per_atom": 78, "magnetic_order": "antiferromagnetic", "kind_of_order_is_decided_in_this_method": false}, "notes_on_the_results": {"notes": ["No polarisation or barrier is given. The reference is a non-polar structure halfway to the reversed crystal, but its moments aren't the crystal's. Each atom is taken straight to a nearby place of its kind in the reversed copy, so routes on which a group turns far, and most on which layers slide, aren't tried.", "Relaxed with its symmetry held, the reference came out 10.3 meV per atom above the crystal. It is given with its own axes, origin and order of sites.", "With a U this crystal's electrons have several states, which weren't searched again in the reference. That could therefore lie lower, so its energy, the well's depth and the field aren't given as values. Where a reference slides back into the crystal, it is relaxed again from a symmetric filling of the orbitals, which can leave it tens of meV per atom too high.", "The remaining notes are on the crystal's structure and ground state.", "The magnetic order is undecided, since the states that were compared may fill their orbitals differently.", "In its magnetic order, a distortion shifts atoms by up to 0.02 Å, which is averaged out in the structure that is given.", "The ground state's band edges weren't searched for again with spin–orbit coupling, so its gap with that may be too wide."]}, "run_times": {"this_property": ["r²SCAN+U relaxation (40 atoms, 45 k-points, spin-polarised, 13 steps): 3.2 min on 16 vCPUs (Intel Xeon).", "r²SCAN+U single point (40 atoms, 84 k-points, spin-polarised): 98 s on 16 vCPUs (Intel Xeon).", "r²SCAN+U single point with band energies, 3 runs (40 atoms, 84 k-points, spin-polarised): from 61 s (bands at 30 k-points) to 4.5 min (bands at 171 k-points) on 16 vCPUs (Intel Xeon), summing to 7.2 min.", "Together these used 3.2 vCPU-hours."]}}